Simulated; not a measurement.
{"step": "SiH3N(CH3)2* → N(CH3)2* + SiH3*", "face": "Mo(321)", "about": "Part of a network of reactions for the thermal atomic layer deposition of Mo on itself. The slab was cut from the crystal at rev-vdW-DF2's lattice (a = 3.149 Å), and is 8.2 Å thick, with its lowest 45% of atoms held. It has narrow (110) terraces, between close-packed steps. In rev-vdW-DF2's tests of this slab with Cl, CO and an adatom, a finer k-mesh than the energies' moved an energy of adsorption by up to 0.02 eV (0.9%), a wider cell (where the site was the same) by 0.010 eV (0.5%), and more held layers by 0.007 eV (0.4%), where the percentages are of those energies' mean size.", "method": "Plane-wave PAW DFT in our DFT code. rev-vdW-DF2 made the structures and vibrations, from starts that learned potentials proposed, and r²SCAN+rVV10, optB88-vdW and RPBE are single points on those structures. optB88-vdW is close kin to rev-vdW-DF2, so their agreement shows little, and RPBE has no dispersion, so it binds large fragments too weakly. A star marks what is adsorbed. Each fragment is alone in its cell on a clean face, where a film that grows is crowded and rough. Energies are electronic, with no zero-point energy unless they say so. The slab is Mo66, with its lowest 30 atoms held, in a cell of 1.11 nm² by 25 Å, with a dipole correction. Its k-mesh is 2×2 shifted for structures and 3×3 for energies, which are extrapolated from a Gaussian smearing of 0.2 eV. Each energy had a search for lower electronic states. rev-vdW-DF2's also tested for a magnet, and the other methods have spin only where it found one. Wavenumbers are with the slab held still, so by the reduced mass the stretch of a bond to one of its atoms is too low, by up to about half where that atom is much the lighter. Reactants and products are each at their lowest found, and apart, from runs that aren't among those timed here. For a metal complex that any cycle doses, a whole silane, H2, O2, O3 and N2O, that is only among the forms in which it lands from the gas. Free molecules and solids were relaxed in rev-vdW-DF2 too, in cells and meshes of their own, and each method has one cutoff for them and the slab. Atoms count as bonded within 1.22 times the sum of their covalent radii plus 0.1 Å, and hollows of different stacking aren't told apart.", "search": "The learned potential PET-MAD began 18 scans and 40 guesses with the bonds half made, and refined the lowest, which it also tried at 24 other places. Another learned potential climbed from 32 copies of the lowest tops. DFT tried 2 of the lowest paths, and a lower one may exist. Moves between sites and conformers are taken to be faster than the step. One calculator jumped between all these structures, which is the likely cause of any warning on its trajectory's energy.", "known_errors": ["Against 15 barriers of small molecules on Ru, Rh, Ir and NiAl, derived from measurements (three are those of functionals that match molecular beams, one of them RPBE), the mean absolute error was 0.41 eV (46% of the mean size) in rev-vdW-DF2, 0.50 (55%) in r²SCAN+rVV10, 0.35 (39%) in optB88-vdW and 0.16 (18%) in RPBE. On average rev-vdW-DF2 put the 7 from the gas 0.56 eV (77%) too low, the 5 splittings on the surface 0.29 eV (31%) too low and the 3 recombinations 0.28 eV (22%) too high. In rev-vdW-DF2, 29 differences between them of over 0.2 eV (0.87 on average) were 58% off, and 86% had the right sign. So rev-vdW-DF2 missed our pass mark (0.2 eV and 25%, with differences under 50% off and 85% right in sign). RPBE met it. Trends between faces are barely tested. No measured case had a halogen, a precursor or a large ligand, or was on Mo or a silicide.", "A random 162 steps were searched again on PET-MAD alone, about three times as hard and from another seed. In rev-vdW-DF2 its top was over 0.1 eV lower (about 14% of a typical barrier) in 24, and that much higher in 11. Only 10 of the lower ones were converged saddles that lead to the products, and those were at most 0.5 eV lower.", "As a test of the program alone, VASP made r²SCAN+rVV10 single points on the same structures for 1099 steps of smaller fragments without spin. Its barriers differed from our DFT code's by a mean 0.004 eV (0.6% of their mean size), and by at most 0.03."], "outcome": "The top is a saddle that was converged on DFT's forces, with a negative curvature along its mode. DFT relaxations from its two sides gave the structures before and after it. Those could stop at 0.05 eV/Å, so either may be a shelf and no true minimum.", "top_above_the_reactants_eV": {"rev-vdW-DF2": 0.21, "r²SCAN+rVV10": 0.24, "optB88-vdW": 0.22, "RPBE": 0.18, "range": "0.06 eV, 28% of their mean size (0.03 eV without RPBE)"}, "top_above_the_free_molecule_eV": {"rev-vdW-DF2": -2.77, "r²SCAN+rVV10": -3.1, "optB88-vdW": -2.57, "RPBE": -1.53, "range": "1.57 eV, 63% of their mean size (0.53 eV without RPBE)", "signs": "agree"}, "reaction_energy_eV": {"rev-vdW-DF2": -1.05, "r²SCAN+rVV10": -1.16, "optB88-vdW": -1.08, "RPBE": -1.23, "range": "0.18 eV, 16% of their mean size (0.11 eV without RPBE)", "signs": "agree"}, "rates": {"about": "By transition-state theory, at kT/h over the highest in free energy of the top and the two sides, with no tunnelling, diffusion or count of equivalent paths. Where two fragments meet, a constant is per site, and is to be multiplied by both coverages. The adsorbate's atoms vibrate harmonically on a rigid slab, with imaginary modes and those under 50 cm⁻¹ raised to that, which understates the entropy of what is loosely bound.", "°C": [200, 300, 400], "forward": {"rev-vdW-DF2_zero_point_change_to_the_top_eV": -0.06, "rev-vdW-DF2_prefactor_over_the_top_at_300_°C_per_s": "1.0e+13", "log10_rate_constant_per_s": {"rev-vdW-DF2": [11.4, 11.7, 11.9], "r²SCAN+rVV10": [11.1, 11.5, 11.7], "optB88-vdW": [11.3, 11.7, 11.9], "RPBE": [11.7, 12.0, 12.2], "range": [0.6, 0.5, 0.5], "range_without_RPBE": [0.3, 0.2, 0.2]}}, "backward": {"rev-vdW-DF2_zero_point_change_to_the_top_eV": -0.03, "rev-vdW-DF2_prefactor_over_the_top_at_300_°C_per_s": "1.8e+12", "log10_rate_constant_per_s": {"rev-vdW-DF2": [-0.9, 1.4, 3.0], "r²SCAN+rVV10": [-2.3, 0.3, 2.0], "optB88-vdW": [-1.2, 1.1, 2.8], "RPBE": [-2.4, 0.1, 1.9], "range": [1.5, 1.3, 1.1], "range_without_RPBE": [1.4, 1.1, 1.0]}}, "from_the_gas": {"about": "Of an ideal gas that is trapped at every collision, and then either leaves or takes this step, on 15 sites a nm².", "collisions_per_site_and_s_at_10_Pa": [9300.0, 8500.0, 7800.0], "log10_chance_per_collision": {"rev-vdW-DF2": [0.0, 0.0, 0.0], "r²SCAN+rVV10": [0.0, 0.0, 0.0], "optB88-vdW": [0.0, 0.0, 0.0], "RPBE": [0.0, 0.0, 0.0], "range": [0.0, 0.0, 0.0], "range_without_RPBE": [0.0, 0.0, 0.0]}}}, "in_rev-vdW-DF2": {"apart": {"SiH3N(CH3)2*": "N to 1 Mo; Si to 5 Mo; H to 1 Mo (×3)", "N(CH3)2*": "N to 2 Mo", "SiH3*": "Si to 6 Mo; H to 1 Mo (×2)"}, "along_the_path": {"before": {"eV_against_the_top_on_the_structures_mesh": -0.22, "parting_N5–Si10_Å": 1.9, "bonded": "N to 1 Mo; Si to 5 Mo; H to 1 Mo (×3)"}, "top": {"eV_against_the_top_on_the_structures_mesh": 0.0, "parting_N5–Si10_Å": 2.42, "bonded": "N to 1 Mo; Si to 5 Mo; H to 1 Mo (×3)"}, "after": {"eV_against_the_top_on_the_structures_mesh": -1.31, "parting_N5–Si10_Å": 4.04, "bonded": "N to 2 Mo; Si to 6 Mo; H to 1 Mo (×2)"}}, "at_the_top": {"bonds_to_the_slab_Å": {"N5–Mo(s)": [2.08], "Si10–Mo(s)": [2.46, 2.71, 2.77, 2.8, 2.86], "H11–Mo(s)": [2.0], "H12–Mo(s)": [1.89], "H13–Mo(s)": [2.02]}, "own_bonds_Å": {"C1–N5": 1.46, "N5–C6": 1.47, "Si10–H11": 1.66, "Si10–H12": 1.68, "Si10–H13": 1.63}, "bader_charge_e": -0.9, "bader_charges_e": {"C1": 0.3, "N5": -1.11, "C6": 0.31, "Si10": 1.29}, "work_function_eV": {"clean": 4.45, "with_it": 4.0}, "d_band_centre_of_the_bonded_atoms_when_clean_eV": -0.19, "largest_move_of_a_slab_atom_Å": 0.15, "wavenumbers_cm-1": "195i 85 118 125 181 204 221 251 279 300 331 478 527 706 755 820 857 890 1016 1055 1096 1117 1197 1219 1292 1337 1374 1396 1402 1412 1422 1424 1439 2852 2879 2908 2941 2964 2971", "structure_Å": "C1 0.00 0.00 2.46; H2 -1.04 0.05 2.84; H3 0.68 0.28 3.28; H4 0.11 0.74 1.65; N5 0.29 -1.34 1.95; C6 0.31 -2.31 3.06; H7 0.49 -3.33 2.69; H8 1.09 -2.06 3.79; H9 -0.67 -2.30 3.58; Si10 2.40 -1.37 0.77; H11 2.29 0.23 1.19; H12 4.05 -1.28 1.08; H13 2.45 -2.81 1.54; Mo(s) -0.28 -2.12 0.11; Mo(s) 1.66 -1.40 -1.57; Mo(s) 4.64 -0.89 -0.68; Mo(s) 2.62 1.02 -0.62; Mo(s) 1.78 -4.00 0.05"}}, "doubts": ["Some of these results are doubtful; see the notes after them."], "notes_on_the_results": {"doubts": ["On PET-MAD the molecule broke as it landed in 75 of 112 tries, so it probably also has a faster way to split than this one."]}, "run_times": ["a search for a fragment's poses with the learned potential PET-MAD (79 atoms): 680 s on 16 vCPUs (Intel Xeon).", "a search for a step's saddles with the learned potential PET-MAD (79 atoms): 836 s on 16 vCPUs (Intel Xeon).", "rev-vdW-DF2 search for a saddle and its ends in our DFT code, with the learned potential PET-MAD choosing the steps (79 atoms): 595 s on 16 vCPUs (AMD EPYC).", "rev-vdW-DF2 relaxation of a slab in our DFT code (66 atoms): 29 s on 16 vCPUs (AMD EPYC).", "rev-vdW-DF2 single point on a slab in our DFT code, with a search for lower electronic states, 3 runs (66 to 79 atoms): 16 to 367 s each on 16 vCPUs (AMD EPYC).", "r²SCAN+rVV10 single point on a slab in our DFT code, with a search for lower electronic states, 2 runs (66 to 79 atoms): 117 to 237 s each on 16 vCPUs (AMD EPYC, Intel Xeon).", "optB88-vdW single point on a slab in our DFT code, with a search for lower electronic states, 2 runs (66 to 79 atoms): 36 to 120 s each on 16 vCPUs (AMD EPYC, Intel Xeon).", "RPBE single point on a slab in our DFT code, with a search for lower electronic states, 2 runs (66 to 79 atoms): 34 to 60 s each on 16 vCPUs (AMD EPYC).", "searches for saddles and their ends with a learned potential, and not DFT (79 atoms): 33 s on one shared H100.", "rev-vdW-DF2 force constants of an adsorbate by finite differences in our DFT code, 3 runs (79 atoms): 372 to 772 s each on 16 vCPUs (AMD EPYC, Intel Xeon)."]}